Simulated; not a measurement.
{"material": "amorphous SiO₂/largely crystalline HfO₂ with an oxide layer of 50% Ce and 50% In", "family": "dipole layers between amorphous silica and largely crystalline hafnia", "design": {"dopant": "Ce", "codopant": "In", "share": 50}, "added_cations_1e14_per_cm2": {"Ce": 3.63, "In": 3.63}, "method": "Learned potentials made this structure. NEP89 quenched the two films, and PET-MAD relaxed them, and then, with every mass set to 25 u, melted the middle of the stack at 5000 K, held it at 3200 K for 4.5 ps, cooled it to 1400 K in 9 ps and then to 100 K, and relaxed it. r²SCAN at 500 eV (PAW, Γ point, dipole correction) then relaxed it for up to 12 steps, towards 0.12 eV/Å. Atoms tagged 0 stayed where the potentials put them, and those tagged 2 moved as one body. The undoped stacks' and crystalline oxides' values were calculated beforehand in the DFT code, with the same PAW files. A threshold shift is the vacuum step of a blank, which is the same stack with a layer of HfO₂, less this stack's.", "check_against_measurements": "This method missed its check: for six elements, differences between mean shifts were 0.32 V off, where 0.25 was allowed and predicting no change gives 0.44. That supports a large change's direction, and not its size. The other quantities are unchecked. No measured shift was compared for Ce. No measured shift was compared for In.", "limits": "There is no silicon channel, gate metal or fixed charge, and the layer was put at the interface by hand. The potentials have no explicit long-range electrostatics. PET-MAD's energies favour large dipoles more than r²SCAN's do, so it probably exaggerates differences between layers. The slab's free faces can set its gap. The melt's height is fixed by an assumed volume for each oxide, which the added thickness mostly repeats.", "note": "This is one small glass. Its step scatters from glass to glass by 0.6 to 1.2 V, depending on the layer, so only the mean of many is a prediction. A state's shares are as the DFT code divides it among the atoms, and another division would give other shares.", "zero_of_the_shifts": "The blank only adds HfO₂ to HfO₂, which should shift nothing, yet its vacuum step lies 0.26 ± 0.05 V from that of the stack with no layer, for an unknown cause. So the zero of these shifts is unsure by about that much, and those from the blank were mostly more negative than the measured ones.", "threshold_shift_of_all_cells_V": {"mean": -0.339, "standard_error": 0.061, "cells": 121, "mean_from_the_stack_with_no_layer": -0.083}, "r2SCAN": {"vacuum_step_hafnia_less_silica_eV": -1.197, "slab_gap_eV": 1.196, "highest_filled_state_shares": {"Si": 0.0, "O": 0.95, "Hf": 0.04, "In": 0.0, "Ce": 0.01}, "lowest_empty_state_shares": {"Si": 0.0, "O": 0.03, "Hf": 0.0, "In": 0.0, "Ce": 0.96}, "threshold_shift_V": -0.404, "largest_force_left_eV_per_angstrom": 0.092, "dopants": {"Ce": {"effective_coordination_number": 4.89, "oxygen_bond_angstrom": 2.227, "share_of_its_oxygens_on_Si": 0.45, "share_of_its_oxygens_on_Hf": 0.64}, "In": {"effective_coordination_number": 4.91, "oxygen_bond_angstrom": 2.119, "share_of_its_oxygens_on_Si": 0.26, "share_of_its_oxygens_on_Hf": 0.74}}, "Si_O_Si_bridges": 41, "oxygens_on_one_Si": 14, "O_O_bonds": 0}, "structure_from_the_learned_potentials": {"cell_angstrom": [10.5, 10.5, 29.0], "elements": "Si Si Si Si O Si O O O O O O O O Si O Si O O O O Si Si O Si O Si Si O Si O Si O O Si O O Si Si O Si O O O Si O Si O O O O O O O O Si O O O Si O O O O O O Si O O O Si O O O O Hf Hf Hf O O Hf O Hf O Hf O O Hf O O Hf Hf O O Hf Hf O O Hf Hf O O O O Hf O O Hf O Hf O O Hf O O O O O O O Hf O O O O Hf Hf O O O O O Hf Hf O O O O O O O O Hf Hf O In In O O O O O Ce O Ce O Ce O O Ce In O O O In O", "tags": "1011010101001010100110011001000000101001000111001101111100101101010111101222222221111221111221211111112211122121212122121112112122111222121222221111111111111111111111", "positions_angstrom": [[5.238, 9.441, 11.763], [0.029, 0.477, 6.129], [3.239, 1.127, 12.545], [2.125, 2.13, 9.898], [0.359, 4.674, 5.489], [10.132, 3.539, 10.639], [9.82, 3.483, 7.511], [7.756, 3.761, 13.391], [0.684, 6.24, 7.699], [7.57, 1.32, 11.63], [0.181, 1.954, 5.477], [3.672, 9.9, 7.781], [0.05, 7.347, 9.976], [10.15, 7.222, 5.5], [4.526, 3.824, 9.455], [7.643, 7.976, 5.578], [10.356, 6.037, 9.07], [6.54, 6.491, 7.376], [8.519, 3.264, 5.209], [4.54, 9.84, 10.367], [1.223, 8.646, 11.917], [5.299, 6.483, 8.388], [2.772, 0.63, 7.179], [4.155, 0.56, 16.518], [8.094, 10.336, 11.298], [7.267, 3.893, 7.431], [9.726, 9.904, 8.649], [9.36, 3.726, 13.702], [4.418, 3.445, 7.88], [9.18, 8.419, 6.005], [9.658, 9.838, 5.329], [4.358, 3.107, 6.31], [4.987, 6.878, 5.298], [2.139, 1.494, 8.407], [9.556, 6.496, 15.286], [1.559, 10.446, 6.337], [4.733, 8.07, 12.484], [0.732, 6.16, 6.069], [6.57, 6.749, 5.788], [5.178, 7.976, 8.941], [3.713, 6.039, 5.96], [9.44, 8.628, 7.624], [3.912, 6.239, 7.564], [5.476, 2.964, 10.428], [3.942, 9.0, 9.126], [4.706, 5.333, 13.24], [8.556, 4.02, 8.386], [9.779, 0.637, 7.573], [3.622, 2.635, 12.955], [9.053, 7.918, 14.544], [2.232, 6.563, 5.567], [0.572, 2.288, 10.284], [5.204, 5.332, 9.527], [2.145, 0.233, 18.336], [8.679, 3.33, 9.86], [1.156, 8.491, 10.314], [7.074, 5.351, 5.138], [8.817, 5.601, 8.709], [9.784, 5.156, 14.392], [9.993, 3.36, 5.9], [0.386, 4.824, 9.996], [2.688, 1.109, 11.033], [3.708, 4.437, 5.612], [0.599, 9.782, 9.481], [3.584, 1.677, 6.221], [9.91, 2.456, 14.524], [7.146, 3.866, 5.806], [2.986, 3.516, 9.941], [2.613, 8.219, 9.636], [8.542, 10.105, 9.747], [4.741, 6.886, 13.66], [5.812, 2.971, 5.576], [3.643, 4.738, 16.246], [0.762, 6.757, 23.809], [7.766, 6.756, 23.802], [4.265, 0.138, 22.332], [6.015, 2.802, 23.432], [7.765, 0.14, 22.333], [6.015, 4.273, 22.04], [9.517, 6.801, 21.847], [9.514, 2.802, 23.439], [4.266, 5.611, 20.148], [7.245, 8.205, 15.762], [7.739, 2.858, 19.566], [2.597, 6.984, 19.81], [6.016, 6.8, 21.847], [9.516, 4.273, 22.048], [4.195, 4.256, 18.396], [3.368, 7.354, 14.476], [7.786, 5.681, 20.071], [7.905, 9.635, 18.518], [7.766, 5.388, 22.329], [7.761, 3.95, 23.86], [9.706, 5.509, 18.265], [0.765, 5.39, 22.335], [6.214, 1.143, 16.287], [2.42, 5.731, 18.219], [0.349, 10.188, 15.785], [9.604, 1.718, 19.752], [2.418, 1.676, 19.764], [7.759, 8.167, 19.942], [0.517, 6.936, 15.873], [2.512, 1.553, 21.85], [2.514, 9.526, 22.048], [0.756, 9.388, 17.703], [0.707, 0.496, 20.324], [0.795, 5.703, 20.254], [0.763, 0.14, 22.335], [6.017, 1.55, 21.849], [6.119, 6.922, 19.558], [2.511, 6.804, 21.851], [8.224, 6.305, 16.215], [4.265, 5.388, 22.331], [6.101, 0.291, 18.276], [4.267, 6.755, 23.805], [4.286, 8.068, 19.412], [9.514, 9.524, 22.043], [4.266, 3.947, 23.858], [4.213, 0.429, 20.158], [6.016, 9.522, 22.042], [5.948, 1.789, 19.701], [7.857, 0.406, 20.183], [9.443, 8.327, 18.019], [0.764, 1.507, 23.81], [5.598, 2.829, 17.803], [9.52, 6.98, 19.631], [2.515, 2.802, 23.435], [5.855, 9.787, 15.13], [7.763, 9.198, 23.86], [0.762, 9.2, 23.86], [0.73, 2.99, 20.186], [9.961, 2.931, 17.939], [0.811, 4.293, 18.699], [2.514, 8.052, 23.436], [4.266, 9.197, 23.859], [0.765, 3.95, 23.862], [9.693, 0.348, 18.209], [7.765, 1.507, 23.809], [4.274, 2.932, 19.969], [4.264, 1.505, 23.804], [2.515, 4.274, 22.046], [9.514, 1.553, 21.853], [6.015, 8.05, 23.432], [9.514, 8.051, 23.433], [5.964, 7.191, 14.666], [9.573, 1.412, 16.264], [4.079, 9.81, 18.311], [2.43, 3.114, 18.236], [2.669, 8.578, 16.91], [5.899, 5.486, 18.135], [10.034, 3.71, 12.216], [9.299, 10.04, 12.346], [7.804, 4.251, 17.85], [6.836, 9.35, 11.644], [6.243, 2.715, 12.402], [7.774, 2.472, 16.517], [0.223, 9.392, 13.675], [4.704, 0.26, 12.658], [6.552, 8.166, 17.679], [3.771, 9.67, 15.012], [2.511, 6.527, 16.211], [7.89, 10.223, 16.386], [1.032, 8.129, 19.351], [2.327, 0.29, 13.602], [4.214, 3.797, 14.584], [5.65, 2.294, 14.696]]}, "structure_after_r2SCAN": {"cell_angstrom": [10.5, 10.5, 29.0], "elements": "Si Si Si Si O Si O O O O O O O O Si O Si O O O O Si Si O Si O Si Si O Si O Si O O Si O O Si Si O Si O O O Si O Si O O O O O O O O Si O O O Si O O O O O O Si O O O Si O O O O Hf Hf Hf O O Hf O Hf O Hf O O Hf O O Hf Hf O O Hf Hf O O Hf Hf O O O O Hf O O Hf O Hf O O Hf O O O O O O O Hf O O O O Hf Hf O O O O O Hf Hf O O O O O O O O Hf Hf O In In O O O O O Ce O Ce O Ce O O Ce In O O O In O", "tags": "1011010101001010100110011001000000101001000111001101111100101101010111101222222221111221111221211111112211122121212122121112112122111222121222221111111111111111111111", "positions_angstrom": [[5.306, 9.573, 11.672], [0.029, 0.477, 6.129], [3.264, 1.19, 12.489], [2.124, 2.132, 9.888], [0.359, 4.674, 5.489], [10.171, 3.566, 10.584], [9.82, 3.483, 7.511], [7.85, 3.891, 13.343], [0.684, 6.24, 7.699], [7.673, 1.416, 11.65], [0.181, 1.954, 5.477], [3.672, 9.9, 7.781], [0.089, 7.324, 9.992], [10.15, 7.222, 5.5], [4.519, 3.824, 9.44], [7.643, 7.976, 5.578], [10.36, 6.038, 9.054], [6.54, 6.491, 7.376], [8.519, 3.264, 5.209], [4.64, 9.949, 10.262], [1.283, 8.666, 11.887], [5.299, 6.483, 8.388], [2.772, 0.63, 7.179], [4.286, 0.706, 16.275], [8.182, 10.424, 11.315], [7.267, 3.893, 7.431], [9.726, 9.904, 8.649], [9.454, 3.913, 13.606], [4.418, 3.445, 7.88], [9.18, 8.419, 6.005], [9.658, 9.838, 5.329], [4.358, 3.107, 6.31], [4.987, 6.878, 5.298], [2.139, 1.494, 8.407], [9.531, 6.731, 15.092], [1.559, 10.446, 6.337], [4.763, 8.194, 12.34], [0.732, 6.16, 6.069], [6.57, 6.749, 5.788], [5.196, 7.971, 8.956], [3.713, 6.039, 5.96], [9.44, 8.628, 7.624], [3.912, 6.239, 7.564], [5.492, 2.922, 10.353], [3.981, 9.021, 9.116], [4.814, 5.484, 13.139], [8.556, 4.02, 8.386], [9.779, 0.637, 7.573], [3.543, 2.72, 12.876], [8.957, 8.093, 14.309], [2.232, 6.563, 5.567], [0.575, 2.275, 10.308], [5.206, 5.326, 9.529], [2.297, 0.565, 18.098], [8.691, 3.342, 9.864], [1.19, 8.485, 10.288], [7.074, 5.351, 5.138], [8.817, 5.601, 8.709], [9.819, 5.361, 14.285], [9.993, 3.36, 5.9], [0.445, 4.79, 9.878], [2.695, 1.086, 10.993], [3.708, 4.437, 5.612], [0.614, 9.759, 9.452], [3.584, 1.677, 6.221], [10.121, 2.706, 14.417], [7.146, 3.866, 5.806], [2.989, 3.517, 9.949], [2.669, 8.24, 9.659], [8.567, 10.156, 9.753], [4.687, 7.035, 13.526], [5.812, 2.971, 5.576], [3.663, 4.98, 16.039], [0.867, 7.101, 23.581], [7.87, 7.101, 23.574], [4.37, 0.482, 22.103], [6.119, 3.147, 23.204], [7.87, 0.484, 22.105], [6.12, 4.617, 21.811], [9.622, 7.146, 21.618], [9.619, 3.146, 23.21], [4.362, 5.936, 19.914], [7.263, 8.497, 15.58], [7.827, 3.191, 19.332], [2.698, 7.285, 19.59], [6.121, 7.145, 21.618], [9.62, 4.618, 21.82], [4.295, 4.554, 18.153], [3.233, 7.469, 14.193], [7.894, 5.997, 19.823], [8.003, 9.928, 18.338], [7.87, 5.732, 22.101], [7.866, 4.294, 23.631], [9.808, 5.818, 18.027], [0.87, 5.734, 22.106], [6.324, 1.399, 16.072], [2.496, 6.036, 17.99], [0.386, 10.39, 15.629], [9.692, 2.048, 19.54], [2.523, 2.002, 19.545], [7.833, 8.477, 19.745], [0.515, 7.294, 15.51], [2.616, 1.898, 21.621], [2.618, 9.87, 21.82], [0.869, 9.73, 17.581], [0.808, 0.801, 20.065], [0.892, 6.028, 20.022], [0.868, 0.484, 22.106], [6.121, 1.894, 21.621], [6.201, 7.222, 19.342], [2.616, 7.148, 21.623], [8.228, 6.543, 16.055], [4.37, 5.733, 22.102], [6.218, 0.604, 18.071], [4.371, 7.099, 23.576], [4.377, 8.378, 19.19], [9.619, 9.869, 21.815], [4.37, 4.292, 23.629], [4.319, 0.759, 19.936], [6.12, 9.866, 21.814], [6.05, 2.122, 19.479], [7.966, 0.737, 19.962], [9.552, 8.624, 17.85], [0.869, 1.852, 23.581], [5.668, 3.113, 17.556], [9.603, 7.269, 19.421], [2.619, 3.146, 23.206], [6.056, 10.098, 14.845], [7.868, 9.543, 23.631], [0.866, 9.544, 23.632], [0.822, 3.311, 19.981], [10.043, 3.237, 17.733], [0.898, 4.59, 18.489], [2.618, 8.397, 23.208], [4.37, 9.541, 23.63], [0.87, 4.294, 23.634], [9.778, 0.656, 18.01], [7.87, 1.851, 23.58], [4.382, 3.266, 19.742], [4.369, 1.85, 23.575], [2.62, 4.619, 21.817], [9.619, 1.897, 21.624], [6.12, 8.395, 23.204], [9.618, 8.395, 23.204], [5.73, 7.549, 14.675], [9.665, 1.654, 16.088], [4.206, 10.119, 18.122], [2.515, 3.418, 18.027], [2.708, 8.823, 16.662], [6.004, 5.768, 17.922], [10.104, 3.905, 12.128], [9.407, 10.124, 12.326], [7.902, 4.561, 17.607], [6.904, 9.463, 11.656], [6.348, 2.872, 12.302], [7.865, 2.704, 16.28], [0.343, 9.402, 13.653], [4.752, 0.375, 12.568], [6.604, 8.464, 17.496], [3.975, 9.718, 14.846], [2.468, 6.759, 15.996], [7.992, 10.44, 16.214], [1.164, 8.464, 19.162], [2.413, 0.3, 13.558], [4.151, 3.938, 14.417], [5.675, 2.528, 14.505]]}, "run_times": ["melt and quench of 2 cells with the learned potential PET-MAD, 64 runs (166 atoms): 2,064 to 6,425 s each on 4 vCPUs (AMD EPYC, Intel Xeon).", "r²SCAN relaxation, 127 runs (166 atoms): 439 to 4,465 s each on 16 vCPUs (AMD EPYC, Intel Xeon).", "HSE06 single point, 4 runs (166 atoms): 802 to 1,595 s each on 16 vCPUs (AMD EPYC, Intel Xeon).", "r²SCAN relaxation, with no result as it passed its time limit: 21,604 s on 16 vCPUs (AMD EPYC)."]}